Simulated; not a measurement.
{"formula": "YAg3Zn", "space_group": "P2_1/m", "property": "electric field gradients and quadrupole couplings", "method": {"name": "r²SCAN", "program": "dft", "known_error": "In our tests on 74 crystals, 83 quadrupole couplings of various elements lay typically 10% from the measured ones, and within 25% four times in five, though small ones can be far off."}, "notes": ["The gradients are for atoms at rest. Vzz is the tensor's principal value of largest size. A coupling is the size of eQVzz/h, for the isotope's tabulated quadrupole moment Q (Stone, IAEA, INDC(NDS)-0833, 2021). A site's number counts its element's sites in the structure's order."], "caution": "Some of these results are doubtful; see the notes after them.", "structure": {"cell": {"a": 5.749, "b": 5.674, "c": 5.954, "beta": 92.96}, "sites": [["Y", "2e", 0.1584, 0.25, 0.166], ["Ag", "2e", 0.6366, 0.25, 0.94], ["Ag", "4f", 0.3233, 0.5017, 0.6539], ["Zn", "2e", 0.9397, 0.25, 0.6413]], "relaxed_in": "r²SCAN", "starting_structure": "a calculated one from the Alexandria database"}, "values": {"sites": {"Y": {"Vzz_1e21_V_per_m2": 1.21, "asymmetry": 0.71}, "Ag1": {"Vzz_1e21_V_per_m2": -2.24, "asymmetry": 0.64}, "Ag2": {"Vzz_1e21_V_per_m2": 3.95, "asymmetry": 0.26}, "Zn": {"Vzz_1e21_V_per_m2": -2.15, "asymmetry": 0.68, "Vzz_axis": "at 22° to its shortest bond (to Ag)", "isotope": "67Zn", "quadrupole_coupling_size_MHz": 6.35, "highest_NQR_line_MHz": 1.77}}}, "ground_state": {"method": "r²SCAN", "program": "dft", "energy_above_hull_meV_per_atom": 47, "magnetic_order": "none"}, "notes_on_the_results": {"notes": ["At Y, Ag1 and Ag2, a coarser mesh of k-points may change the gradient by up to a quarter, or by 0.04 × 10²¹ V/m² where it is small."]}, "run_times": {"this_property": ["r²SCAN single point with electric field gradients, 2 runs (10 atoms): 26 s (1,008 k-points) and 51 s (1,960 k-points) on 16 vCPUs (AMD EPYC)."]}}